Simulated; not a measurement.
{"formula": "Li2FeF5", "space_group": "C2/c", "property": "magnetic ground state among collinear orders", "method": {"name": "r²SCAN+U (U = 2.5 eV on Fe)", "program": "dft", "known_error": "On oxides and halides with a U in our tests, it told rightly whether a magnet has a net moment or is an antiferromagnet in 158 of 184, missed measured ordered moments by 0.3 μB on average, and gave an order to 10 of 11 that really have none. Its competing phases and elements may have used any of our builds. Put on one zero, their energies agreed within 0.13 meV per atom in nine of ten, but about one magnetic run in fifty ended in another state."}, "notes": ["The moments are spins alone, and a site's is that within a sphere whose radius is about 0.4 of its atom's shortest bond.", "A label such as F2 counts that element's sites, in the structure's order.", "In our tests on five chlorides and bromides, the gap in r²SCAN with a U was up to 1.5 eV too narrow. We have tested no fluoride, whose gap may be several eV too narrow."], "caution": "Some of these results are doubtful; see the notes after them.", "structure": {"cell": {"a": 9.975, "b": 5.054, "c": 7.14, "beta": 111.65}, "sites": [["Li", "8f", 0.1362, 0.4818, 0.2304], ["Fe", "4a", 0, 0, 0], ["F", "4e", 0, 0.819, 0.25], ["F", "8f", 0.0821, 0.3247, 0.4508], ["F", "8f", 0.185, 0.1471, 0.1481]], "relaxed_in": "r²SCAN+U (U = 2.5 eV on Fe)", "starting_structure": "a calculated one from the Materials Project"}, "values": {"magnetic_order": "antiferromagnetic", "kind_of_order_is_decided_in_this_method": true, "net_moment_μB_per_formula_unit": 0.0, "site_moments_μB": {"Fe": [4.06, -4.06], "F2": [0.1, -0.1], "F3": [0.1, -0.1]}, "list_of_orders": [{"order": "the ground state's order (spins opposed in all of the Fe–Fe pairs at 3.57 Å, none at 5.05 Å, none at 5.56 Å and all at 5.59 Å)", "energy_meV_per_magnetic_atom": -18.2}, {"order": "spins opposed in all of the Fe–Fe pairs at 3.57 Å, none at 5.05 Å, all at 5.56 Å and none at 5.59 Å", "energy_meV_per_magnetic_atom": -17.9}, {"order": "spins opposed in all of the Fe–Fe pairs at 3.57 Å, all at 5.05 Å, half at 5.56 Å and half at 5.59 Å", "energy_meV_per_magnetic_atom": -17.6}, {"order": "spins opposed in half of the Fe–Fe pairs at 3.57 Å, none at 5.05 Å, half at 5.56 Å and all at 5.59 Å", "energy_meV_per_magnetic_atom": -9.1}, {"order": "parallel spins", "energy_meV_per_magnetic_atom": 0}]}, "ground_state": {"method": "r²SCAN+U", "program": "dft", "energy_above_hull_meV_per_atom": 8}, "notes_on_the_results": {"notes": ["By their coarse meshes of k-points, the list's energies can be several meV off.", "Spins are opposed in all of the Fe–Fe pairs at 3.57 Å and in none at 5.05 Å. The spins form alternating (1 0 −1) layers, 3.3 Å apart.", "This is the lowest state found from ten collinear starts. The list's distances and energies, per Fe, are from rougher runs with fewer k-points, on the structure relaxed from parallel spins. With the full k-points, and relaxed only where that promised a gain, this state lies 18.2 meV per Fe below parallel spins. Relaxing this order promised next to no gain, so its structure is the one to which the parallel start relaxed. The list leaves out further states, from −9.0 up."]}}